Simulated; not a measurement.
{"formula": "LiMgCoF6", "space_group": "P4_2nm", "property": "relaxed structure and formation energy", "method": {"name": "r²SCAN+U (U = 2.3 eV on Co)", "program": "dft", "known_error": "On oxides and halides with a U in our tests, it missed measured formation enthalpies by 0.03 eV per atom and volumes by 1% on average. Its competing phases and elements may have used any of our builds. Put on one zero, their energies agreed within 0.13 meV per atom in nine of ten, but about one magnetic run in fifty ended in another state."}, "notes": ["A learned potential took the relaxation's first steps, and DFT finished it. No distortion of lower symmetry was looked for, except any that an order of spins or orbitals brings, so the crystal may be unstable against one.", "The hull is built from a list of measured and predicted phases of these elements, in the same method. Most of those were relaxed by a learned potential and then loosely by DFT, which in a few left the potential's cell as it was.", "The energies of the metals with a U, and of O₂, F₂ and Cl₂, each have a shift that is fitted to measured formation enthalpies.", "In our tests on fluorides of Cr and Co, the method favoured the metal's higher valence by about 0.2 eV per metal atom, which bears on the energy above the hull.", "A label such as F1 counts that element's sites, in the structure's order.", "The formation energy is relative to bcc Li, hcp Mg, Co's fitted energy and F₂'s fitted energy.", "The relaxed crystal is itself among the listed phases, one from the Materials Project.", "Its gap is called direct or indirect in the zone of the magnetic cell, which is twice as large as the crystal's primitive cell and folds its bands.", "In our tests on five chlorides and bromides, the gap in r²SCAN with a U was up to 1.5 eV too narrow. We have tested no fluoride, whose gap may be several eV too narrow.", "r²SCAN+U can choose the wrong magnetic order, or give one to a crystal that really has none."], "caution": "Some of these results are doubtful; see the notes after them.", "structure": {"cell": {"a": 4.579, "c": 9.088}, "sites": [["Li", "2a", 0, 0, 0], ["Mg", "2a", 0, 0, 0.338], ["Co", "2a", 0, 0, 0.6708], ["F", "4c", 0.1946, 0.1946, 0.5083], ["F", "4c", 0.198, 0.198, 0.8311], ["F", "4c", 0.2097, 0.2097, 0.1746]], "relaxed_in": "r²SCAN+U (U = 2.3 eV on Co)", "before_relaxation": {"source": "a calculated one from the Alexandria database", "space_group": "P4_2nm", "cell": {"a": 4.653, "c": 9.212}, "sites": [["Li", "2a", 0, 0, 0], ["Mg", "2a", 0, 0, 0.337], ["Co", "2a", 0, 0, 0.6704], ["F", "4c", 0.1924, 0.1924, 0.5086], ["F", "4c", 0.1976, 0.1976, 0.8294], ["F", "4c", 0.2113, 0.2113, 0.1749]]}}, "values": {"formation_energy_eV_per_atom": -2.957, "energy_above_hull_meV_per_atom": 5, "band_gap_eV": 2.65, "gap_is_direct": true, "least_direct_gap_eV": 2.65, "density_g_per_cm3": 3.56, "volume_Å3_per_atom": 10.58, "magnetic_order": "antiferromagnetic", "kind_of_order_is_decided_in_this_method": true, "net_moment_μB_per_formula_unit": 0.0, "dimensions_of_bonding": 3, "is_polar": true, "nearest_neighbours_Å": {"Co–F": 1.88, "Mg–F": 1.96, "Li–F": 1.98}, "neighbours": {"Li": "6 F (2 at 1.98, 2 at 2.00 and 2 at 2.09 Å) [LiF₆ octahedron, angles 80 to 100°]", "Mg": "6 F (2 at 1.96, 2 at 2.00 and 2 at 2.01 Å) [MgF₆ octahedron, angles 78 to 98°]", "Co": "6 F (2 at 1.88 and 4 at 1.94 Å) [CoF₆ octahedron, angles 81 to 98°]", "F1": "1 Co at 1.94 Å, 1 Li at 1.98 Å and 1 Mg at 2.00 Å", "F2": "1 Co at 1.94 Å, 1 Mg at 1.96 Å and 1 Li at 2.00 Å", "F3": "1 Co at 1.88 Å, 1 Mg at 2.01 Å and 1 Li at 2.09 Å"}, "shortest_distances_of_other_pairs_Å": {"Li–Co": 2.99, "Mg–Co": 3.02, "Li–Mg": 3.07}, "lowest_mixture_of_other_formulas": [{"formula": "LiCoF4", "space_group": "P2_1/c", "share_of_atoms": 0.667, "formation_energy_eV_per_atom": -2.517, "structure_is_from": "OQMD"}, {"formula": "MgF2", "space_group": "P4_2/mnm", "share_of_atoms": 0.333, "formation_energy_eV_per_atom": -3.849, "structure_is_from": "the Materials Project"}], "energy_above_that_mixture_meV_per_atom": 5}, "notes_on_the_results": {"notes": ["Through its 6 F, Li shares edges with 1 Mg and 1 Co, and corners with 4 Mg and 4 Co. Through its 6 F, Mg shares edges with 1 Li and 1 Co, and corners with 4 Li and 4 Co. Through its 6 F, Co shares edges with 1 Li and 1 Mg, and corners with 4 Li and 4 Mg.", "Another structure of this formula, one built by analogy with a form of LiMgAlF₆, in space group C2, lies 10 meV per atom above the crystal.", "Occupations of the d shells' natural orbitals, out of 1 for each spin, with U = 2.3 eV on Co: Co, majority 1.00 × 3, 0.99 × 2 and minority 1.00, 0.29, 0.19, 0.11 × 2.", "The electrons with a U may settle in several states, and this is the lowest that a search found in this cell."]}, "run_times": {"relaxation_and_ground_state": ["The learned potential PET-OMat, first guess at the structure, which DFT may not use (18 atoms): 11 s on 4 vCPUs (AMD EPYC).", "r²SCAN+U single point, 13 runs: from 9 s (18 atoms, 75 k-points, light settings) to 43 s (18 atoms, 192 k-points, spin-polarised) on 4 vCPUs (Intel Xeon), summing to 5.3 min.", "r²SCAN+U single point, 4 runs (36 atoms, spin-polarised): from 10 s (32 k-points, light settings) to 80 s (108 k-points) on 16 vCPUs, summing to 2.0 min.", "r²SCAN+U search for the lowest filling of the orbitals, 2 runs (spin-polarised, light settings): 28 s (36 atoms, 8 k-points) and 2.9 min (18 atoms, 18 k-points) on 4 vCPUs (Intel Xeon).", "r²SCAN+U relaxation (18 atoms, 75 k-points, spin-polarised, 7 steps): 12 s on 16 vCPUs (AMD EPYC).", "r²SCAN+U relaxation (18 atoms, 75 k-points, 7 steps): 26 s on 4 vCPUs (Intel Xeon).", "r²SCAN+U single point with band energies, 2 runs (36 atoms, 108 k-points, spin-polarised): 67 s (bands at 33 k-points) and 1.7 min (bands at 72 k-points) on 16 vCPUs (Intel Xeon).", "Together these used 1.9 vCPU-hours."]}}